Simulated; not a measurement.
{"formula": "ZnScAlS4", "space_group": "Imma", "property": "band gap", "method": {"name": "HSE06, without phonons or spin–orbit coupling, but for the values that name the coupling", "program": "dft", "known_error": "In our tests on 150 semiconductors to which it gave 1 to 4 eV, HSE06 missed the measured gap by 0.3 eV on average, and was up to about 1 eV too narrow in ionic ones."}, "values": {"band_gap_eV": 2.12, "gap_type": "direct", "valence_top_at": "Γ", "conduction_bottom_at": "Γ", "least_direct_gap_eV": 2.12, "band_gap_with_spin_orbit_eV": 2.11}, "structure": {"cell": {"a": 7.251, "b": 7.246, "c": 10.311}, "sites": [["Zn", "4e", 0, 0.25, 0.6263], ["Sc", "4c", 0.25, 0.25, 0.25], ["Al", "4a", 0, 0, 0], ["S", "8h", 0, 0.0051, 0.2365], ["S", "8i", 0.2276, 0.25, 0.0012]], "relaxed_in": "r²SCAN", "starting_structure": "a calculated one from the Alexandria database"}, "ground_state": {"method": "r²SCAN", "program": "dft", "energy_above_hull_meV_per_atom": 38, "band_gap_eV": 1.44, "magnetic_order": "none"}, "notes_on_the_results": {"notes": ["The gap with spin–orbit coupling is HSE06's, less the 0.01 eV that the coupling takes from the gap in r²SCAN on this structure."]}, "run_times": {"this_property": ["HSE06 single point (14 atoms, 4×4×4 k-mesh): 23 s on 16 vCPUs (AMD EPYC).", "r²SCAN+SOC single point with band energies (14 atoms, 48 k-points, with a search for the band edges over many further k-points): 14 s on 16 vCPUs (AMD EPYC).", "Together these used 9.9 vCPU-minutes.", "Of these, the runs added for a study of the band edges with spin–orbit coupling (methods run: r²SCAN+SOC) used 3.7 vCPU-minutes.", "A calculation may also rest on runs that weren't added for it."]}}